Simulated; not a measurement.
{"formula": "K4TlBr5", "space_group": "I4/m", "property": "effective masses", "method": {"name": "r²SCAN+rVV10 without spin–orbit coupling or phonons, as the bare bands' conductivity masses, averaged over each edge's carriers at 300 K", "program": "The DFT code and BoltzTraP2 26.3.1", "known_error": "Without spin–orbit coupling, masses in compounds of Tl, Pb, Bi, Po or At can be far off, and in our tests on two lead chalcogenides were about four times the measured ones or more."}, "notes": ["A carrier's mass is the harmonic mean over directions.", "The distance to the next band is the least at one k-point, among the states within 0.1 eV of the edge.", "Spin–orbit coupling on its heavy atoms can change the masses markedly.", "Coordinates of k are in the reciprocal axes of the conventional cell.", "The remaining notes are on the crystal's structure and ground state.", "Without spin–orbit coupling, the gap in r²SCAN+rVV10 of a halide of Tl or Pb is typically about 10% too narrow.", "With spin–orbit coupling a gap in r²SCAN+rVV10 is usually too narrow, so it needn't be nearer the real one than the gap without."], "values": {"electron_mass_mₑ": 0.57, "electron_masses_by_direction_mₑ": {"in the ab plane": 46, "along c": 0.19}, "electron_density_of_states_mass_mₑ": 4.6, "effective_density_of_conduction_states_at_300_K_per_cm3": 2.5e+20, "conduction_bottom_at": "zone-boundary point k = (0.5, 0, 0.5)", "distance_to_the_next_conduction_band_eV": 0.34, "hole_mass_mₑ": 0.93, "hole_masses_by_direction_mₑ": {"in the ab plane": 22, "along c": 0.32}, "hole_density_of_states_mass_mₑ": 4.4, "effective_density_of_valence_states_at_300_K_per_cm3": 2.3e+20, "valence_top_at": "zone-boundary point k = (0.5, 0.5, 0.5)", "distance_to_the_next_valence_band_eV": 1.12}, "structure": {"cell": {"a": 10.364, "c": 6.553}, "sites": [["K", "8h", 0.2006, 0.398, 0], ["Tl", "2a", 0, 0, 0], ["Br", "2b", 0, 0, 0.5], ["Br", "8h", 0.101, 0.6964, 0]], "relaxed_in": "r²SCAN+rVV10", "starting_structure": "a calculated one from the Alexandria database"}, "ground_state": {"method": "r²SCAN+rVV10", "program": "dft", "energy_above_hull_meV_per_atom": 6, "magnetic_order": "none"}, "run_times": {"this_property": ["r²SCAN+rVV10 single point with band energies (10 atoms, 32 k-points, bands at 28 k-points): 12 s on 4 vCPUs (AMD EPYC).", "r²SCAN+rVV10 single point with band energies, 5 runs (10 atoms, 32 k-points): from 8 s (bands at 153 k-points) to 13 s (bands at 254 k-points) on 16 vCPUs, summing to 55 s.", "BoltzTraP2, band interpolation and Boltzmann transport (10 atoms, 4 bands, 677 irreducible k-points): 15 s on 4 vCPUs (Intel Xeon).", "Together these used 16 vCPU-minutes."]}}